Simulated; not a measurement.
{"material": "amorphous Mg₀.₅Si₀.₅O₁.₂₉N₀.₁₄ on GaN", "family": "amorphous insulators on GaN and silicon carbide", "design": {"channel": "GaN", "host": "Mg", "guest": "Si", "share": 0.5, "nitrogen": 0.1}, "what": "one periodic stack of amorphous Mg₀.₅Si₀.₅O₁.₂₉N₀.₁₄ and GaN(0001), with two interfaces", "formula": "Ga120Mg27H18N128O78Si27", "method": "Quenched from the melt with the learned potential PET-MAD, and partly relaxed in r²SCAN with the channel's inner planes held. The barriers use this stack's line-up, HSE06 edges for the channel, and dielectric-dependent PBE0 edges for the vibrating glass. The channel is two mirrored halves, whose backs are capped with hydrogen and face each other across a gap.", "check_against_measurements": {"summary": "Barriers for holes were compared with 18 photoemission values from three groups, mostly of simple oxides on GaN. A change of insulator within one group's values was 0.63 eV off, against 1.03 eV for predicting no change, but among the metal oxides alone it was hardly better than predicting no change. Barriers for electrons failed the same check (1.6 eV off, no better than no change), and oxynitrides, the interface's own dipole and the other properties are unchecked.", "properties": {"barrier for holes": {"bar": "missed, with an error in a change of 0.63 eV, where 0.5 was allowed and predicting no change gives 1.03", "least_change_taken_as_resolved": "0.65 eV"}}, "failed": {"barrier for electrons": "an error in a change of 1.63 eV, against a bar of 0.50 and 1.60 for predicting no change"}}, "known_limit": "Against 12 measured cases on GaN and SiC, ten of this method's conduction edges were within about 0.8 eV, as often high as low. MgO's was about 3 eV too low, and that of an oxide of Al and Ti 1.5 eV too high. So a change in the barrier for electrons between insulators was no better than predicting none.", "caveats": ["By our own rule, a cell is partly crystallised if its cations' strongest Bragg peak is over half a perfect crystal's. Glassy ones have 0.15 to 0.4 of it, and some lie between.", "The hybrid's gaps of these glasses can miss those of real films by about 2 eV either way. Silica's is 9.9 eV against a measured 8.9 (Afanas'ev and Stesmans, 2000), and MgO's barriers on GaN are 2.3 eV for holes and 0.1 for electrons, against a measured 1.2 and 2.8 (Supardan and colleagues, 2019)."], "why_null": "On GaN, this method put the conduction edge about 3 eV too low for MgO, and 1.5 eV too high for an oxide of Al and Ti, so it gives no barrier for electrons for insulators like those.", "against_photoemission": "This very pair wasn't compared. In the check's MgO on GaN, the insulator's conduction edge over the channel's valence edge is 2.91 eV below one group's measured value, and the barrier for holes is 1.12 eV above one group's measured value. In the check's SiO₂ on GaN, the barrier for holes is within 0.1 eV of the median of 2 series of measurements (whose values span 1.2 eV). Nitrogen moves the valence edge, and this design may miss by another amount.", "quench_ps": 13.8, "partly_crystallised": false, "strongest_bragg_peak_of_the_cations": 0.179, "barriers_ev": {"electrons": null, "holes": 0.648}, "r2scan_gap_at_one_k_point_ev": 1.295, "largest_force_left_ev_angstrom": 0.11, "structure_from_learned_potential": {"lattice_angstrom": [[9.567, 5.524, 0.0], [-9.567, 5.524, 0.0], [0.0, 0.0, 47.628]], "sites_fractional": [["Ga", 0.9967, 0.5008, 0.5912], ["Ga", 0.162, 0.8327, 0.5875], ["Ga", 0.9947, 0.995, 0.5871], ["Ga", 0.1617, 0.3274, 0.5925], ["Ga", 0.3265, 0.6625, 0.5849], ["Ga", 0.3265, 0.164, 0.5895], ["Ga", 0.4933, 0.497, 0.5899], ["Ga", 0.6589, 0.8277, 0.586], ["Ga", 0.4934, 0.9937, 0.5873], ["Ga", 0.6593, 0.3269, 0.5909], ["Ga", 0.8248, 0.6608, 0.5887], ["Ga", 0.8274, 0.1614, 0.589], ["N", 0.16, 0.6657, 0.5753], ["N", 0.3296, 0.9991, 0.5755], ["N", 0.1605, 0.1652, 0.5758], ["N", 0.3239, 0.4924, 0.5758], ["N", 0.4942, 0.8299, 0.5733], ["N", 0.494, 0.3293, 0.5764], ["N", 0.6594, 0.6615, 0.575], ["N", 0.8286, 0.9957, 0.5753], ["N", 0.6613, 0.1617, 0.5758], ["N", 0.8275, 0.4938, 0.5767], ["N", 0.9928, 0.8272, 0.5749], ["N", 0.9971, 0.3315, 0.5776], ["Ga", 0.1648, 0.6661, 0.5341], ["Ga", 0.3331, 0.0005, 0.5343], ["Ga", 0.1665, 0.1678, 0.5347], ["Ga", 0.332, 0.4976, 0.5347], ["Ga", 0.4996, 0.8334, 0.5331], ["Ga", 0.4996, 0.3328, 0.5352], ["Ga", 0.6656, 0.6653, 0.5342], ["Ga", 0.8331, 0.0001, 0.5341], ["Ga", 0.6664, 0.1668, 0.5347], ["Ga", 0.8327, 0.4986, 0.5353], ["Ga", 0.9986, 0.8321, 0.5341], ["Ga", 0.0007, 0.3337, 0.5357], ["N", 0.0, 0.5, 0.5211], ["N", 0.1667, 0.8333, 0.5211], ["N", 0.0, 0.0, 0.5211], ["N", 0.1667, 0.3333, 0.5211], ["N", 0.3333, 0.6667, 0.5211], ["N", 0.3333, 0.1667, 0.5211], ["N", 0.5, 0.5, 0.5211], ["N", 0.6667, 0.8333, 0.5211], ["N", 0.5, 0.0, 0.5211], ["N", 0.6667, 0.3333, 0.5211], ["N", 0.8333, 0.6667, 0.5211], ["N", 0.8333, 0.1667, 0.5211], ["Ga", 0.0, 0.5, 0.48], ["Ga", 0.1667, 0.8333, 0.48], ["Ga", 0.0, 0.0, 0.48], ["Ga", 0.1667, 0.3333, 0.48], ["Ga", 0.3333, 0.6667, 0.48], ["Ga", 0.3333, 0.1667, 0.48], ["Ga", 0.5, 0.5, 0.48], ["Ga", 0.6667, 0.8333, 0.48], ["Ga", 0.5, 0.0, 0.48], ["Ga", 0.6667, 0.3333, 0.48], ["Ga", 0.8333, 0.6667, 0.48], ["Ga", 0.8333, 0.1667, 0.48], ["N", 0.1667, 0.6667, 0.4666], ["N", 0.3333, 1.0, 0.4666], ["N", 0.1667, 0.1667, 0.4666], ["N", 0.3333, 0.5, 0.4666], ["N", 0.5, 0.8333, 0.4666], ["N", 0.5, 0.3333, 0.4666], ["N", 0.6667, 0.6667, 0.4666], ["N", 0.8333, 1.0, 0.4666], ["N", 0.6667, 0.1667, 0.4666], ["N", 0.8333, 0.5, 0.4666], ["N", 0.0, 0.8333, 0.4666], ["N", 1.0, 0.3333, 0.4666], ["Ga", 0.1667, 0.6667, 0.4255], ["Ga", 0.3333, 1.0, 0.4255], ["Ga", 0.1667, 0.1667, 0.4255], ["Ga", 0.3333, 0.5, 0.4255], ["Ga", 0.5, 0.8333, 0.4255], ["Ga", 0.5, 0.3333, 0.4255], ["Ga", 0.6667, 0.6667, 0.4255], ["Ga", 0.8333, 1.0, 0.4255], ["Ga", 0.6667, 0.1667, 0.4255], ["Ga", 0.8333, 0.5, 0.4255], ["Ga", 0.0, 0.8333, 0.4255], ["Ga", 1.0, 0.3333, 0.4255], ["N", 0.0, 0.5, 0.4121], ["N", 0.1667, 0.8333, 0.4121], ["N", 0.0, 0.0, 0.4121], ["N", 0.1667, 0.3333, 0.4121], ["N", 0.3333, 0.6667, 0.4121], ["N", 0.3333, 0.1667, 0.4121], ["N", 0.5, 0.5, 0.4121], ["N", 0.6667, 0.8333, 0.4121], ["N", 0.5, 0.0, 0.4121], ["N", 0.6667, 0.3333, 0.4121], ["N", 0.8333, 0.6667, 0.4121], ["N", 0.8333, 0.1667, 0.4121], ["Ga", 0.0, 0.5, 0.371], ["Ga", 0.1667, 0.8333, 0.371], ["Ga", 0.0, 0.0, 0.371], ["Ga", 0.1667, 0.3333, 0.371], ["Ga", 0.3333, 0.6667, 0.371], ["Ga", 0.3333, 0.1667, 0.371], ["Ga", 0.5, 0.5, 0.371], ["Ga", 0.6667, 0.8333, 0.371], ["Ga", 0.5, 0.0, 0.371], ["Ga", 0.6667, 0.3333, 0.371], ["Ga", 0.8333, 0.6667, 0.371], ["Ga", 0.8333, 0.1667, 0.371], ["N", 0.1667, 0.6667, 0.3575], ["N", 0.3333, 1.0, 0.3575], ["N", 0.1667, 0.1667, 0.3575], ["N", 0.3333, 0.5, 0.3575], ["N", 0.5, 0.8333, 0.3575], ["N", 0.5, 0.3333, 0.3575], ["N", 0.6667, 0.6667, 0.3575], ["N", 0.8333, 1.0, 0.3575], ["N", 0.6667, 0.1667, 0.3575], ["N", 0.8333, 0.5, 0.3575], ["N", 0.0, 0.8333, 0.3575], ["N", 1.0, 0.3333, 0.3575], ["H", 0.3333, 1.0, 0.3361], ["H", 0.1667, 0.1667, 0.3361], ["H", 0.3333, 0.5, 0.3361], ["H", 0.5, 0.8333, 0.3361], ["H", 0.6667, 0.6667, 0.3361], ["H", 0.6667, 0.1667, 0.3361], ["H", 0.8333, 0.5, 0.3361], ["H", 0.0, 0.8333, 0.3361], ["H", 1.0, 0.3333, 0.3361], ["Ga", 0.0169, 0.5041, 0.9979], ["Ga", 0.176, 0.8325, 0.0005], ["Ga", 0.0032, 0.0002, 0.0022], ["Ga", 0.1688, 0.3292, 0.9983], ["Ga", 0.3429, 0.6687, 0.0041], ["Ga", 0.3356, 0.1685, 0.0007], ["Ga", 0.5031, 0.5015, 0.0006], ["Ga", 0.672, 0.8355, 0.0002], ["Ga", 0.5082, 0.0097, 0.9993], ["Ga", 0.6693, 0.3403, 0.9982], ["Ga", 0.8386, 0.6715, 0.9997], ["Ga", 0.8333, 0.1608, 0.9991], ["N", 0.1731, 0.6659, 0.015], ["N", 0.3402, 0.0032, 0.013], ["N", 0.1703, 0.1654, 0.0141], ["N", 0.3336, 0.4968, 0.014], ["N", 0.508, 0.8433, 0.0132], ["N", 0.5033, 0.3355, 0.0134], ["N", 0.6712, 0.6666, 0.0145], ["N", 0.8363, 0.9994, 0.0148], ["N", 0.6718, 0.1748, 0.0125], ["N", 0.8432, 0.5031, 0.0097], ["N", 0.0082, 0.8328, 0.0134], ["N", 0.0, 0.3312, 0.0117], ["Ga", 0.1665, 0.6661, 0.0553], ["Ga", 0.3344, 0.0004, 0.0545], ["Ga", 0.1673, 0.167, 0.0548], ["Ga", 0.3329, 0.4982, 0.0549], ["Ga", 0.5021, 0.8359, 0.0548], ["Ga", 0.5006, 0.3338, 0.0545], ["Ga", 0.6673, 0.6666, 0.0548], ["Ga", 0.8335, 0.0, 0.0551], ["Ga", 0.6677, 0.1681, 0.054], ["Ga", 0.8349, 0.5003, 0.0534], ["Ga", 0.001, 0.833, 0.0546], ["Ga", 0.0, 0.333, 0.0535], ["N", 0.0, 0.5, 0.068], ["N", 0.1667, 0.8333, 0.068], ["N", 0.0, 0.0, 0.068], ["N", 0.1667, 0.3333, 0.068], ["N", 0.3333, 0.6667, 0.068], ["N", 0.3333, 0.1667, 0.068], ["N", 0.5, 0.5, 0.068], ["N", 0.6667, 0.8333, 0.068], ["N", 0.5, 0.0, 0.068], ["N", 0.6667, 0.3333, 0.068], ["N", 0.8333, 0.6667, 0.068], ["N", 0.8333, 0.1667, 0.068], ["Ga", 0.0, 0.5, 0.1091], ["Ga", 0.1667, 0.8333, 0.1091], ["Ga", 0.0, 0.0, 0.1091], ["Ga", 0.1667, 0.3333, 0.1091], ["Ga", 0.3333, 0.6667, 0.1091], ["Ga", 0.3333, 0.1667, 0.1091], ["Ga", 0.5, 0.5, 0.1091], ["Ga", 0.6667, 0.8333, 0.1091], ["Ga", 0.5, 0.0, 0.1091], ["Ga", 0.6667, 0.3333, 0.1091], ["Ga", 0.8333, 0.6667, 0.1091], ["Ga", 0.8333, 0.1667, 0.1091], ["N", 0.1667, 0.6667, 0.1225], ["N", 0.3333, 1.0, 0.1225], ["N", 0.1667, 0.1667, 0.1225], ["N", 0.3333, 0.5, 0.1225], ["N", 0.5, 0.8333, 0.1225], ["N", 0.5, 0.3333, 0.1225], ["N", 0.6667, 0.6667, 0.1225], ["N", 0.8333, 1.0, 0.1225], ["N", 0.6667, 0.1667, 0.1225], ["N", 0.8333, 0.5, 0.1225], ["N", 0.0, 0.8333, 0.1225], ["N", 1.0, 0.3333, 0.1225], ["Ga", 0.1667, 0.6667, 0.1636], ["Ga", 0.3333, 1.0, 0.1636], ["Ga", 0.1667, 0.1667, 0.1636], ["Ga", 0.3333, 0.5, 0.1636], ["Ga", 0.5, 0.8333, 0.1636], ["Ga", 0.5, 0.3333, 0.1636], ["Ga", 0.6667, 0.6667, 0.1636], ["Ga", 0.8333, 1.0, 0.1636], ["Ga", 0.6667, 0.1667, 0.1636], ["Ga", 0.8333, 0.5, 0.1636], ["Ga", 0.0, 0.8333, 0.1636], ["Ga", 1.0, 0.3333, 0.1636], ["N", 0.0, 0.5, 0.177], ["N", 0.1667, 0.8333, 0.177], ["N", 0.0, 0.0, 0.177], ["N", 0.1667, 0.3333, 0.177], ["N", 0.3333, 0.6667, 0.177], ["N", 0.3333, 0.1667, 0.177], ["N", 0.5, 0.5, 0.177], ["N", 0.6667, 0.8333, 0.177], ["N", 0.5, 0.0, 0.177], ["N", 0.6667, 0.3333, 0.177], ["N", 0.8333, 0.6667, 0.177], ["N", 0.8333, 0.1667, 0.177], ["Ga", 0.0, 0.5, 0.2181], ["Ga", 0.1667, 0.8333, 0.2181], ["Ga", 0.0, 0.0, 0.2181], ["Ga", 0.1667, 0.3333, 0.2181], ["Ga", 0.3333, 0.6667, 0.2181], ["Ga", 0.3333, 0.1667, 0.2181], ["Ga", 0.5, 0.5, 0.2181], ["Ga", 0.6667, 0.8333, 0.2181], ["Ga", 0.5, 0.0, 0.2181], ["Ga", 0.6667, 0.3333, 0.2181], ["Ga", 0.8333, 0.6667, 0.2181], ["Ga", 0.8333, 0.1667, 0.2181], ["N", 0.1667, 0.6667, 0.2316], ["N", 0.3333, 1.0, 0.2316], ["N", 0.1667, 0.1667, 0.2316], ["N", 0.3333, 0.5, 0.2316], ["N", 0.5, 0.8333, 0.2316], ["N", 0.5, 0.3333, 0.2316], ["N", 0.6667, 0.6667, 0.2316], ["N", 0.8333, 1.0, 0.2316], ["N", 0.6667, 0.1667, 0.2316], ["N", 0.8333, 0.5, 0.2316], ["N", 0.0, 0.8333, 0.2316], ["N", 1.0, 0.3333, 0.2316], ["H", 0.3333, 1.0, 0.253], ["H", 0.1667, 0.1667, 0.253], ["H", 0.3333, 0.5, 0.253], ["H", 0.5, 0.8333, 0.253], ["H", 0.6667, 0.6667, 0.253], ["H", 0.6667, 0.1667, 0.253], ["H", 0.8333, 0.5, 0.253], ["H", 0.0, 0.8333, 0.253], ["H", 1.0, 0.3333, 0.253], ["O", 0.2089, 0.2487, 0.7628], ["Mg", 0.8213, 0.258, 0.8427], ["O", 0.266, 0.7088, 0.9173], ["O", 0.8043, 0.2622, 0.9265], ["Mg", 0.5314, 0.5434, 0.8891], ["Si", 0.8663, 0.377, 0.8992], ["Mg", 0.6305, 0.7737, 0.6981], ["N", 0.2256, 0.755, 0.6862], ["N", 0.5914, 0.3429, 0.7188], ["Si", 0.1411, 0.9855, 0.6388], ["O", 0.3774, 0.6853, 0.9638], ["Mg", 0.4633, 0.7948, 0.8975], ["O", 0.9233, 0.2869, 0.6825], ["O", 0.5479, 0.5771, 0.7106], ["O", 0.2923, 0.1419, 0.7216], ["O", 0.4695, 0.4835, 0.6276], ["Mg", 0.2714, 0.3908, 0.7919], ["Si", 0.26, 0.599, 0.7609], ["O", 0.9777, 0.9761, 0.9638], ["Mg", 0.5513, 0.7655, 0.7562], ["Si", 0.8039, 0.7942, 0.8893], ["Mg", 0.7355, 0.0166, 0.8728], ["O", 0.4971, 0.5225, 0.9626], ["O", 0.0193, 0.5131, 0.6297], ["O", 0.425, 0.0982, 0.8605], ["Mg", 0.3533, 0.1295, 0.8239], ["Mg", 0.5444, 0.3873, 0.6482], ["Mg", 0.0851, 0.4162, 0.7048], ["O", 0.1513, 0.8517, 0.6269], ["O", 0.8663, 0.8845, 0.9184], ["N", 0.4237, 0.9784, 0.8061], ["O", 0.1856, 0.3426, 0.8568], ["Si", 0.0588, 0.2846, 0.8799], ["Si", 0.1695, 0.1735, 0.7336], ["Mg", 0.0972, 0.6286, 0.8931], ["O", 0.7585, 0.316, 0.8743], ["O", 0.793, 0.6426, 0.6263], ["O", 0.4758, 0.7716, 0.669], ["O", 0.96, 0.7317, 0.6715], ["Mg", 0.0903, 0.6867, 0.6522], ["O", 0.916, 0.1724, 0.8646], ["O", 0.5446, 0.7993, 0.8144], ["O", 0.9695, 0.5142, 0.7081], ["N", 0.2158, 0.6071, 0.7272], ["Si", 0.4891, 0.818, 0.6366], ["O", 0.9062, 0.0479, 0.6834], ["O", 0.1154, 0.4655, 0.774], ["Si", 0.8335, 0.8426, 0.9507], ["Si", 0.3833, 0.1717, 0.8851], ["Mg", 0.9775, 0.329, 0.6426], ["O", 0.8858, 0.0754, 0.7676], ["Si", 0.7685, 0.1139, 0.7587], ["Si", 0.4265, 0.9345, 0.7714], ["O", 0.4851, 0.6495, 0.9167], ["Si", 0.4948, 0.2008, 0.947], ["Si", 0.8856, 0.9385, 0.7539], ["Mg", 0.9302, 0.7043, 0.7563], ["O", 0.1577, 0.3303, 0.6339], ["Mg", 0.2586, 0.947, 0.7091], ["O", 0.4752, 0.189, 0.9139], ["Si", 0.4185, 0.6695, 0.8337], ["O", 0.8395, 0.6984, 0.9602], ["O", 0.3468, 0.761, 0.7717], ["O", 0.7507, 0.1093, 0.7239], ["O", 0.7261, 0.6309, 0.8994], ["Mg", 0.1366, 0.135, 0.9374], ["O", 0.1, 0.5346, 0.9604], ["O", 0.6722, 0.047, 0.676], ["O", 0.8343, 0.2833, 0.7628], ["O", 0.7425, 0.8524, 0.7351], ["O", 0.9034, 0.5276, 0.9129], ["O", 0.3891, 0.7604, 0.8575], ["Si", 0.8057, 0.6725, 0.6592], ["O", 0.3502, 0.6812, 0.6237], ["O", 0.0879, 0.2241, 0.9086], ["O", 0.6921, 0.5247, 0.6746], ["O", 0.4465, 0.09, 0.6898], ["O", 0.63, 0.3495, 0.9584], ["O", 0.9233, 0.3838, 0.8144], ["O", 0.2889, 0.5332, 0.6842], ["O", 0.6386, 0.8393, 0.625], ["O", 0.4873, 0.9601, 0.627], ["Mg", 0.3534, 0.4633, 0.719], ["O", 0.6302, 0.9941, 0.9113], ["O", 0.148, 0.2899, 0.9617], ["Mg", 0.0687, 0.361, 0.9343], ["O", 0.1771, 0.9775, 0.8374], ["O", 0.7699, 0.7918, 0.6702], ["O", 0.2104, 0.0534, 0.8922], ["N", 0.0366, 0.4177, 0.8931], ["O", 0.2743, 0.1306, 0.6274], ["O", 0.1677, 0.2828, 0.7097], ["O", 0.4801, 0.7955, 0.7177], ["Mg", 0.6354, 0.1358, 0.6445], ["Si", 0.5138, 0.6653, 0.9497], ["Si", 0.8227, 0.1268, 0.6916], ["O", 0.5476, 0.0856, 0.9565], ["O", 0.223, 0.8139, 0.9644], ["Si", 0.6942, 0.1024, 0.9373], ["O", 0.1544, 0.7999, 0.8733], ["O", 0.3461, 0.1631, 0.9614], ["O", 0.9477, 0.8561, 0.8712], ["Si", 0.9526, 0.4233, 0.783], ["N", 0.412, 0.3339, 0.8783], ["O", 0.4022, 0.9845, 0.7417], ["Mg", 0.3285, 0.514, 0.6443], ["O", 0.9952, 0.9791, 0.6268], ["O", 0.401, 0.3048, 0.6784], ["O", 0.4519, 0.5571, 0.8519], ["Si", 0.1069, 0.6654, 0.7136], ["Si", 0.234, 0.6881, 0.9499], ["O", 0.3797, 0.5522, 0.7582], ["O", 0.9204, 0.5353, 0.7686], ["Mg", 0.5398, 0.0029, 0.71], ["Mg", 0.7609, 0.5411, 0.932], ["Mg", 0.3159, 0.8918, 0.8464], ["Si", 0.3392, 0.6978, 0.6964], ["Si", 0.5751, 0.963, 0.8111], ["O", 0.3066, 0.5633, 0.8121], ["O", 0.8215, 0.1507, 0.6279], ["O", 0.9081, 0.842, 0.7746], ["Si", 0.6502, 0.5118, 0.7094], ["O", 0.142, 0.0128, 0.6724], ["O", 0.7835, 0.0926, 0.9632], ["O", 0.0242, 0.0167, 0.7311], ["O", 0.6266, 0.2914, 0.6286], ["O", 0.3494, 0.3113, 0.8205], ["Mg", 0.8041, 0.4261, 0.7343], ["O", 0.7876, 0.6019, 0.7278], ["Si", 0.3448, 0.3766, 0.8511], ["N", 0.6687, 0.8058, 0.9609], ["O", 0.6799, 0.0602, 0.8347], ["O", 0.6891, 0.8243, 0.8755], ["Mg", 0.8195, 0.9687, 0.6452], ["Si", 0.1161, 0.9231, 0.8683], ["Mg", 0.9598, 0.9006, 0.6929], ["O", 0.0884, 0.7869, 0.7289], ["Si", 0.4437, 0.2253, 0.7025], ["Mg", 0.2029, 0.2218, 0.6673], ["N", 0.6129, 0.988, 0.7736]]}, "structure_after_r2scan": {"lattice_angstrom": [[9.567, 5.524, 0.0], [-9.567, 5.524, 0.0], [0.0, 0.0, 47.628]], "sites_fractional": [["Ga", 0.9993, 0.5027, 0.5917], ["Ga", 0.1644, 0.8347, 0.588], ["Ga", 0.9959, 0.9966, 0.5872], ["Ga", 0.1636, 0.3303, 0.5927], ["Ga", 0.3294, 0.6657, 0.5858], ["Ga", 0.3283, 0.1664, 0.5897], ["Ga", 0.4957, 0.4996, 0.5898], ["Ga", 0.6616, 0.8309, 0.5861], ["Ga", 0.497, 0.9974, 0.5877], ["Ga", 0.66, 0.3264, 0.5916], ["Ga", 0.827, 0.6617, 0.5894], ["Ga", 0.8321, 0.1629, 0.5898], ["N", 0.1629, 0.6682, 0.5756], ["N", 0.332, 0.0015, 0.5757], ["N", 0.1622, 0.167, 0.5759], ["N", 0.3265, 0.4957, 0.5759], ["N", 0.4962, 0.8326, 0.5735], ["N", 0.4957, 0.3312, 0.5764], ["N", 0.6628, 0.6644, 0.5753], ["N", 0.8307, 0.9966, 0.5748], ["N", 0.6653, 0.1638, 0.5763], ["N", 0.8286, 0.4944, 0.5771], ["N", 0.9947, 0.8282, 0.5752], ["N", 0.0002, 0.335, 0.5773], ["Ga", 0.1651, 0.6663, 0.5345], ["Ga", 0.3334, 0.0008, 0.5346], ["Ga", 0.1666, 0.1681, 0.5349], ["Ga", 0.332, 0.498, 0.5349], ["Ga", 0.4996, 0.8337, 0.5333], ["Ga", 0.4998, 0.333, 0.5354], ["Ga", 0.6662, 0.6657, 0.5345], ["Ga", 0.8334, 0.0004, 0.5342], ["Ga", 0.6671, 0.1671, 0.5351], ["Ga", 0.8327, 0.4985, 0.5357], ["Ga", 0.9987, 0.832, 0.5344], ["Ga", 0.0011, 0.3342, 0.5359], ["N", 0.0, 0.5, 0.5211], ["N", 0.1667, 0.8333, 0.5211], ["N", 0.0, 0.0, 0.5211], ["N", 0.1667, 0.3333, 0.5211], ["N", 0.3333, 0.6667, 0.5211], ["N", 0.3333, 0.1667, 0.5211], ["N", 0.5, 0.5, 0.5211], ["N", 0.6667, 0.8333, 0.5211], ["N", 0.5, 0.0, 0.5211], ["N", 0.6667, 0.3333, 0.5211], ["N", 0.8333, 0.6667, 0.5211], ["N", 0.8333, 0.1667, 0.5211], ["Ga", 0.0, 0.5, 0.48], ["Ga", 0.1667, 0.8333, 0.48], ["Ga", 0.0, 0.0, 0.48], ["Ga", 0.1667, 0.3333, 0.48], ["Ga", 0.3333, 0.6667, 0.48], ["Ga", 0.3333, 0.1667, 0.48], ["Ga", 0.5, 0.5, 0.48], ["Ga", 0.6667, 0.8333, 0.48], ["Ga", 0.5, 0.0, 0.48], ["Ga", 0.6667, 0.3333, 0.48], ["Ga", 0.8333, 0.6667, 0.48], ["Ga", 0.8333, 0.1667, 0.48], ["N", 0.1667, 0.6667, 0.4666], ["N", 0.3333, 1.0, 0.4666], ["N", 0.1667, 0.1667, 0.4666], ["N", 0.3333, 0.5, 0.4666], ["N", 0.5, 0.8333, 0.4666], ["N", 0.5, 0.3333, 0.4666], ["N", 0.6667, 0.6667, 0.4666], ["N", 0.8333, 1.0, 0.4666], ["N", 0.6667, 0.1667, 0.4666], ["N", 0.8333, 0.5, 0.4666], ["N", 0.0, 0.8333, 0.4666], ["N", 1.0, 0.3333, 0.4666], ["Ga", 0.1667, 0.6667, 0.4255], ["Ga", 0.3333, 1.0, 0.4255], ["Ga", 0.1667, 0.1667, 0.4255], ["Ga", 0.3333, 0.5, 0.4255], ["Ga", 0.5, 0.8333, 0.4255], ["Ga", 0.5, 0.3333, 0.4255], ["Ga", 0.6667, 0.6667, 0.4255], ["Ga", 0.8333, 1.0, 0.4255], ["Ga", 0.6667, 0.1667, 0.4255], ["Ga", 0.8333, 0.5, 0.4255], ["Ga", 0.0, 0.8333, 0.4255], ["Ga", 1.0, 0.3333, 0.4255], ["N", 0.0, 0.5, 0.4121], ["N", 0.1667, 0.8333, 0.4121], ["N", 0.0, 0.0, 0.4121], ["N", 0.1667, 0.3333, 0.4121], ["N", 0.3333, 0.6667, 0.4121], ["N", 0.3333, 0.1667, 0.4121], ["N", 0.5, 0.5, 0.4121], ["N", 0.6667, 0.8333, 0.4121], ["N", 0.5, 0.0, 0.4121], ["N", 0.6667, 0.3333, 0.4121], ["N", 0.8333, 0.6667, 0.4121], ["N", 0.8333, 0.1667, 0.4121], ["Ga", 0.0, 0.5, 0.371], ["Ga", 0.1667, 0.8333, 0.371], ["Ga", 0.0, 0.0, 0.371], ["Ga", 0.1667, 0.3333, 0.371], ["Ga", 0.3333, 0.6667, 0.371], ["Ga", 0.3333, 0.1667, 0.371], ["Ga", 0.5, 0.5, 0.371], ["Ga", 0.6667, 0.8333, 0.371], ["Ga", 0.5, 0.0, 0.371], ["Ga", 0.6667, 0.3333, 0.371], ["Ga", 0.8333, 0.6667, 0.371], ["Ga", 0.8333, 0.1667, 0.371], ["N", 0.1667, 0.6667, 0.3575], ["N", 0.3333, 1.0, 0.3575], ["N", 0.1667, 0.1667, 0.3575], ["N", 0.3333, 0.5, 0.3575], ["N", 0.5, 0.8333, 0.3575], ["N", 0.5, 0.3333, 0.3575], ["N", 0.6667, 0.6667, 0.3575], ["N", 0.8333, 1.0, 0.3575], ["N", 0.6667, 0.1667, 0.3575], ["N", 0.8333, 0.5, 0.3575], ["N", 0.0, 0.8333, 0.3575], ["N", 1.0, 0.3333, 0.3575], ["H", 0.3333, 1.0, 0.3361], ["H", 0.1667, 0.1667, 0.3361], ["H", 0.3333, 0.5, 0.3361], ["H", 0.5, 0.8333, 0.3361], ["H", 0.6667, 0.6667, 0.3361], ["H", 0.6667, 0.1667, 0.3361], ["H", 0.8333, 0.5, 0.3361], ["H", 0.0, 0.8333, 0.3361], ["H", 1.0, 0.3333, 0.3361], ["Ga", 0.0164, 0.5044, 0.998], ["Ga", 0.1752, 0.8335, 0.0005], ["Ga", 0.0027, 0.0013, 0.0018], ["Ga", 0.1682, 0.3294, 0.9982], ["Ga", 0.3421, 0.6694, 0.0039], ["Ga", 0.3346, 0.169, 0.0008], ["Ga", 0.5026, 0.5028, 0.0002], ["Ga", 0.671, 0.836, 0.0002], ["Ga", 0.5067, 0.01, 0.9989], ["Ga", 0.668, 0.3405, 0.9982], ["Ga", 0.8378, 0.6727, 0.9994], ["Ga", 0.8319, 0.1615, 0.9985], ["N", 0.173, 0.6669, 0.015], ["N", 0.3397, 0.0037, 0.0132], ["N", 0.1694, 0.1656, 0.0142], ["N", 0.3333, 0.4978, 0.014], ["N", 0.5072, 0.8438, 0.0133], ["N", 0.5025, 0.3367, 0.0135], ["N", 0.6708, 0.6674, 0.0144], ["N", 0.8356, 0.0007, 0.0145], ["N", 0.6706, 0.175, 0.0124], ["N", 0.8424, 0.5041, 0.0098], ["N", 0.0075, 0.8338, 0.0133], ["N", 0.9993, 0.3313, 0.0117], ["Ga", 0.1665, 0.6662, 0.0552], ["Ga", 0.3345, 0.0005, 0.0543], ["Ga", 0.1671, 0.1669, 0.0547], ["Ga", 0.3328, 0.4983, 0.0547], ["Ga", 0.502, 0.8361, 0.0547], ["Ga", 0.5005, 0.3341, 0.0544], ["Ga", 0.6671, 0.6666, 0.0546], ["Ga", 0.8333, 0.0002, 0.0548], ["Ga", 0.6675, 0.1681, 0.0538], ["Ga", 0.8348, 0.5006, 0.0532], ["Ga", 0.0009, 0.8331, 0.0544], ["Ga", 0.9997, 0.3328, 0.0533], ["N", 0.0, 0.5, 0.068], ["N", 0.1667, 0.8333, 0.068], ["N", 0.0, 0.0, 0.068], ["N", 0.1667, 0.3333, 0.068], ["N", 0.3333, 0.6667, 0.068], ["N", 0.3333, 0.1667, 0.068], ["N", 0.5, 0.5, 0.068], ["N", 0.6667, 0.8333, 0.068], ["N", 0.5, 0.0, 0.068], ["N", 0.6667, 0.3333, 0.068], ["N", 0.8333, 0.6667, 0.068], ["N", 0.8333, 0.1667, 0.068], ["Ga", 0.0, 0.5, 0.1091], ["Ga", 0.1667, 0.8333, 0.1091], ["Ga", 0.0, 0.0, 0.1091], ["Ga", 0.1667, 0.3333, 0.1091], ["Ga", 0.3333, 0.6667, 0.1091], ["Ga", 0.3333, 0.1667, 0.1091], ["Ga", 0.5, 0.5, 0.1091], ["Ga", 0.6667, 0.8333, 0.1091], ["Ga", 0.5, 0.0, 0.1091], ["Ga", 0.6667, 0.3333, 0.1091], ["Ga", 0.8333, 0.6667, 0.1091], ["Ga", 0.8333, 0.1667, 0.1091], ["N", 0.1667, 0.6667, 0.1225], ["N", 0.3333, 1.0, 0.1225], ["N", 0.1667, 0.1667, 0.1225], ["N", 0.3333, 0.5, 0.1225], ["N", 0.5, 0.8333, 0.1225], ["N", 0.5, 0.3333, 0.1225], ["N", 0.6667, 0.6667, 0.1225], ["N", 0.8333, 1.0, 0.1225], ["N", 0.6667, 0.1667, 0.1225], ["N", 0.8333, 0.5, 0.1225], ["N", 0.0, 0.8333, 0.1225], ["N", 1.0, 0.3333, 0.1225], ["Ga", 0.1667, 0.6667, 0.1636], ["Ga", 0.3333, 1.0, 0.1636], ["Ga", 0.1667, 0.1667, 0.1636], ["Ga", 0.3333, 0.5, 0.1636], ["Ga", 0.5, 0.8333, 0.1636], ["Ga", 0.5, 0.3333, 0.1636], ["Ga", 0.6667, 0.6667, 0.1636], ["Ga", 0.8333, 1.0, 0.1636], ["Ga", 0.6667, 0.1667, 0.1636], ["Ga", 0.8333, 0.5, 0.1636], ["Ga", 0.0, 0.8333, 0.1636], ["Ga", 1.0, 0.3333, 0.1636], ["N", 0.0, 0.5, 0.177], ["N", 0.1667, 0.8333, 0.177], ["N", 0.0, 0.0, 0.177], ["N", 0.1667, 0.3333, 0.177], ["N", 0.3333, 0.6667, 0.177], ["N", 0.3333, 0.1667, 0.177], ["N", 0.5, 0.5, 0.177], ["N", 0.6667, 0.8333, 0.177], ["N", 0.5, 0.0, 0.177], ["N", 0.6667, 0.3333, 0.177], ["N", 0.8333, 0.6667, 0.177], ["N", 0.8333, 0.1667, 0.177], ["Ga", 0.0, 0.5, 0.2181], ["Ga", 0.1667, 0.8333, 0.2181], ["Ga", 0.0, 0.0, 0.2181], ["Ga", 0.1667, 0.3333, 0.2181], ["Ga", 0.3333, 0.6667, 0.2181], ["Ga", 0.3333, 0.1667, 0.2181], ["Ga", 0.5, 0.5, 0.2181], ["Ga", 0.6667, 0.8333, 0.2181], ["Ga", 0.5, 0.0, 0.2181], ["Ga", 0.6667, 0.3333, 0.2181], ["Ga", 0.8333, 0.6667, 0.2181], ["Ga", 0.8333, 0.1667, 0.2181], ["N", 0.1667, 0.6667, 0.2316], ["N", 0.3333, 1.0, 0.2316], ["N", 0.1667, 0.1667, 0.2316], ["N", 0.3333, 0.5, 0.2316], ["N", 0.5, 0.8333, 0.2316], ["N", 0.5, 0.3333, 0.2316], ["N", 0.6667, 0.6667, 0.2316], ["N", 0.8333, 1.0, 0.2316], ["N", 0.6667, 0.1667, 0.2316], ["N", 0.8333, 0.5, 0.2316], ["N", 0.0, 0.8333, 0.2316], ["N", 1.0, 0.3333, 0.2316], ["H", 0.3333, 1.0, 0.253], ["H", 0.1667, 0.1667, 0.253], ["H", 0.3333, 0.5, 0.253], ["H", 0.5, 0.8333, 0.253], ["H", 0.6667, 0.6667, 0.253], ["H", 0.6667, 0.1667, 0.253], ["H", 0.8333, 0.5, 0.253], ["H", 0.0, 0.8333, 0.253], ["H", 1.0, 0.3333, 0.253], ["O", 0.2214, 0.2576, 0.7627], ["Mg", 0.8204, 0.2638, 0.8433], ["O", 0.2616, 0.709, 0.9175], ["O", 0.7865, 0.2622, 0.9255], ["Mg", 0.5331, 0.5542, 0.8879], ["Si", 0.8638, 0.3833, 0.8998], ["Mg", 0.6477, 0.7902, 0.6988], ["N", 0.2373, 0.7658, 0.6876], ["N", 0.5992, 0.3528, 0.7198], ["Si", 0.1423, 0.9865, 0.6392], ["O", 0.3758, 0.6877, 0.9638], ["Mg", 0.454, 0.7968, 0.8977], ["O", 0.9398, 0.294, 0.6833], ["O", 0.5611, 0.5902, 0.7109], ["O", 0.302, 0.1521, 0.7211], ["O", 0.4775, 0.4942, 0.6275], ["Mg", 0.2763, 0.3991, 0.7917], ["Si", 0.2706, 0.6081, 0.7624], ["O", 0.9757, 0.9767, 0.9636], ["Mg", 0.5622, 0.7768, 0.7571], ["Si", 0.8041, 0.7947, 0.8892], ["Mg", 0.7323, 0.0131, 0.8725], ["O", 0.4955, 0.5257, 0.9623], ["O", 0.0264, 0.5176, 0.6299], ["O", 0.4244, 0.1077, 0.8606], ["Mg", 0.3518, 0.1375, 0.8236], ["Mg", 0.5656, 0.4131, 0.6483], ["Mg", 0.096, 0.4235, 0.7061], ["O", 0.1567, 0.8548, 0.6273], ["O", 0.8629, 0.8862, 0.9183], ["N", 0.4267, 0.9875, 0.8062], ["O", 0.1804, 0.3472, 0.8572], ["Si", 0.0545, 0.2877, 0.8805], ["Si", 0.1809, 0.1858, 0.7333], ["Mg", 0.0933, 0.6323, 0.8932], ["O", 0.7642, 0.3374, 0.8735], ["O", 0.7954, 0.6338, 0.6272], ["O", 0.4908, 0.7919, 0.6698], ["O", 0.9739, 0.7436, 0.6714], ["Mg", 0.1023, 0.692, 0.6533], ["O", 0.9104, 0.1747, 0.8658], ["O", 0.5464, 0.8067, 0.8151], ["O", 0.982, 0.523, 0.7096], ["N", 0.2311, 0.6147, 0.7279], ["Si", 0.4962, 0.8269, 0.6371], ["O", 0.8814, 0.0365, 0.685], ["O", 0.1224, 0.4703, 0.7734], ["Si", 0.8309, 0.844, 0.9505], ["Si", 0.3824, 0.1804, 0.8852], ["Mg", 0.9854, 0.3326, 0.6433], ["O", 0.8953, 0.0874, 0.7675], ["Si", 0.7751, 0.1226, 0.7591], ["Si", 0.4334, 0.9453, 0.7717], ["O", 0.4831, 0.6544, 0.9165], ["Si", 0.4915, 0.2018, 0.947], ["Si", 0.8989, 0.9518, 0.7542], ["Mg", 0.9431, 0.7149, 0.7583], ["O", 0.1697, 0.3396, 0.6336], ["Mg", 0.2632, 0.9539, 0.7108], ["O", 0.4733, 0.1948, 0.9141], ["Si", 0.4166, 0.677, 0.8334], ["O", 0.8357, 0.6995, 0.9601], ["O", 0.3543, 0.7727, 0.7716], ["O", 0.753, 0.118, 0.7245], ["O", 0.725, 0.6323, 0.8997], ["Mg", 0.1337, 0.1332, 0.9363], ["O", 0.1004, 0.5347, 0.9608], ["O", 0.673, 0.0796, 0.6758], ["O", 0.8416, 0.2921, 0.7632], ["O", 0.754, 0.8617, 0.7363], ["O", 0.9036, 0.5326, 0.9147], ["O", 0.3865, 0.7669, 0.8574], ["Si", 0.818, 0.6781, 0.6597], ["O", 0.3581, 0.6879, 0.6245], ["O", 0.087, 0.2267, 0.9087], ["O", 0.7084, 0.533, 0.6763], ["O", 0.4517, 0.1007, 0.689], ["O", 0.6258, 0.3498, 0.959], ["O", 0.9333, 0.3819, 0.8149], ["O", 0.3063, 0.5488, 0.6844], ["O", 0.6437, 0.848, 0.6247], ["O", 0.4848, 0.9635, 0.6273], ["Mg", 0.3662, 0.4808, 0.7201], ["O", 0.6242, 0.9911, 0.9113], ["O", 0.1484, 0.2889, 0.9617], ["Mg", 0.0785, 0.368, 0.9342], ["O", 0.1766, 0.984, 0.8378], ["O", 0.7766, 0.7942, 0.6693], ["O", 0.2101, 0.0598, 0.8928], ["N", 0.0333, 0.4198, 0.8944], ["O", 0.2767, 0.1317, 0.6276], ["O", 0.183, 0.296, 0.7094], ["O", 0.494, 0.8086, 0.7184], ["Mg", 0.5601, 0.1277, 0.6526], ["Si", 0.5126, 0.6689, 0.9494], ["Si", 0.8209, 0.1383, 0.6915], ["O", 0.5423, 0.0846, 0.9563], ["O", 0.2193, 0.8143, 0.9644], ["Si", 0.6884, 0.103, 0.9367], ["O", 0.1579, 0.8077, 0.8741], ["O", 0.3432, 0.1622, 0.9618], ["O", 0.9487, 0.8576, 0.8716], ["Si", 0.9614, 0.4288, 0.7838], ["N", 0.4101, 0.3423, 0.8788], ["O", 0.4124, 0.9988, 0.7419], ["Mg", 0.3368, 0.5221, 0.6449], ["O", 0.9969, 0.9765, 0.6266], ["O", 0.4168, 0.3163, 0.6775], ["O", 0.445, 0.5621, 0.8516], ["Si", 0.1205, 0.6736, 0.7152], ["Si", 0.2312, 0.6889, 0.9501], ["O", 0.393, 0.5643, 0.7597], ["O", 0.9298, 0.5438, 0.7708], ["Mg", 0.5461, 0.0136, 0.7112], ["Mg", 0.7546, 0.5403, 0.9323], ["Mg", 0.3167, 0.9004, 0.8461], ["Si", 0.3531, 0.7107, 0.6972], ["Si", 0.5764, 0.9706, 0.8117], ["O", 0.3054, 0.5752, 0.811], ["O", 0.855, 0.153, 0.6272], ["O", 0.9285, 0.8611, 0.7751], ["Si", 0.6622, 0.523, 0.7108], ["O", 0.1447, 0.0226, 0.6724], ["O", 0.7825, 0.0985, 0.9623], ["O", 0.0343, 0.0302, 0.7305], ["O", 0.6173, 0.2903, 0.6291], ["O", 0.3457, 0.3179, 0.8212], ["Mg", 0.8152, 0.437, 0.7358], ["O", 0.7988, 0.6117, 0.7295], ["Si", 0.3395, 0.3819, 0.8517], ["N", 0.6669, 0.8093, 0.9608], ["O", 0.6776, 0.0655, 0.8359], ["O", 0.689, 0.8217, 0.8746], ["Mg", 0.8256, 0.9753, 0.6448], ["Si", 0.1174, 0.9288, 0.8688], ["Mg", 0.9637, 0.9128, 0.6929], ["O", 0.1025, 0.7931, 0.7314], ["Si", 0.4535, 0.2386, 0.7028], ["Mg", 0.2225, 0.233, 0.665], ["N", 0.6198, 0.9978, 0.7744]]}, "definitions": "The barrier for holes is the channel's valence edge less the insulator's, and that for electrons is the insulator's conduction edge less the channel's. By our own rule, the glass's valence edge passes over one filled level for every 20 anions, which in oxides usually puts it 0.2 to 0.7 eV under the highest, and with nitrogen can put it further. Its conduction edge passes over up to as many empty levels that are spread over fewer than ten atoms.", "run_times": ["r²SCAN and HSE06 on the channel's crystal (4 atoms): 11 s on 16 vCPUs (Intel Xeon).", "melt, quench and vibrations of the glass with PET-MAD, 6 runs (126 atoms): 2,773 to 2,915 s each on 4 vCPUs (AMD EPYC).", "r²SCAN relaxation of the glass in the DFT code, 6 runs (126 atoms): 111 to 414 s each on 16 vCPUs (AMD EPYC).", "levels of the glass in the DFT code, once with HSE06 and twice with dielectric-dependent PBE0, 6 runs (126 atoms): 285 to 457 s each on 16 vCPUs (AMD EPYC).", "melt and quench of the insulator on the channel with PET-MAD, 10 runs (308 atoms): 1,350 to 2,013 s each on 16 vCPUs (AMD EPYC).", "r²SCAN relaxation of the stack in the DFT code, 10 runs (398 atoms): 383 to 1,468 s each on 16 vCPUs (Intel Xeon)."]}